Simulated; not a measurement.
{"formula": "DyFe6Sn6", "space_group": "Cmcm", "property": "Mössbauer parameters", "of": {"nucleus": "119Sn"}, "method": {"name": "r²SCAN", "program": "our DFT code", "known_error": "In our tests its isomer shifts missed 27 measured ones by 0.12 mm/s on average, and its splittings were typically a quarter off, and too large for tin(II)."}, "notes": ["The parameters are for atoms at rest. Velocities are for the γ ray of 23.87 keV. The splitting has the sign of eQVzz, for the excited level's tabulated quadrupole moment Q of −132 mb (Stone, IAEA, INDC(NDS)-0833, 2021). A site's number counts its element's sites in the structure's order.", "The hyperfine field rests on the calculated magnetic order, leaves out its orbital and dipolar parts, and isn't given as a value. At Sb in Pd₂MnSb it was 15% too large (Phys. Rev. C 13, OSTI 7362589).", "The isomer shift is against CaSnO₃ or SnO₂, from the density at the nucleus by a straight line that is fitted to the measured shifts of 27 sites. How well it ranks similar crystals hasn't been tested. Any hyperfine field from the 4f moments of Dy is left out.", "Spin–orbit coupling is left out, which can move the gradients at and beside Sn. In our tests it moved some heavy elements' by next to nothing, and Bi's in Bi₂Se₃ by over half.", "The gradients are those of the magnetic state, whose order, uneven filling of the orbitals or slight distortion can give a site a gradient or an asymmetry that the structure's symmetry forbids.", "Where the asymmetry is near 1, the signs and Vzz's axis say little.", "The remaining notes are on the crystal's structure and ground state.", "Dy is calculated as trivalent, with its 4f electrons held in the core, so their moment and levels are left out. Its PAW file is pslibrary's, regenerated with an added f projector that was set by agreement with VASP.", "r²SCAN puts the magnetic metals Cr, Fe and Co too low in energy beside many of their compounds, so one that has been made can seem unstable, most of all where that element is among its competing phases. r²SCAN puts grey tin, the reference for Sn, about 0.1 eV per atom too far below white tin, the metal (against the real difference in Mehl et al., arXiv:2010.07168). So a metal's formation energy can be about 0.1 eV too high for each Sn atom, as our fit to measured intermetallics also finds, with a wide scatter. That changes its energy above the hull only where elemental Sn is a competing phase.", "r²SCAN can give a metal moments that are too large, or that the real one lacks, and can choose the wrong order."], "caution": "The crystal's structure or ground state is in some doubt; see the notes after the results.", "values": {"sites": {"Sn1": {"isomer_shift_mm_per_s": 1.8, "quadrupole_splitting_mm_per_s": 1.87, "Vzz_1e21_V_per_m2": 19.6, "asymmetry": 1.0, "contact_hyperfine_field_T": null}, "Sn2": {"isomer_shift_mm_per_s": 1.89, "quadrupole_splitting_mm_per_s": 1.79, "Vzz_1e21_V_per_m2": -21.5, "asymmetry": 0.15, "Vzz_axis": "along a", "contact_hyperfine_field_T": null}, "Sn3": {"isomer_shift_mm_per_s": 1.69, "quadrupole_splitting_mm_per_s": -1.58, "Vzz_1e21_V_per_m2": 17.2, "asymmetry": 0.83, "Vzz_axis": "along b", "contact_hyperfine_field_T": null}, "Sn4": {"isomer_shift_mm_per_s": 1.61, "quadrupole_splitting_mm_per_s": 1.11, "Vzz_1e21_V_per_m2": -13.4, "asymmetry": 0.08, "Vzz_axis": "along a", "contact_hyperfine_field_T": null}, "Sn5": {"isomer_shift_mm_per_s": 1.81, "quadrupole_splitting_mm_per_s": 0.37, "Vzz_1e21_V_per_m2": -4.42, "asymmetry": 0.17, "Vzz_axis": "along its bonds to Dy and Sn", "contact_hyperfine_field_T": null}}, "mean_isomer_shift_mm_per_s": 1.77}, "structure": {"cell": {"a": 8.962, "b": 18.699, "c": 5.419}, "sites": [["Dy", "4c", 0, 0.1282, 0.25], ["Fe", "8d", 0.25, 0.25, 0], ["Fe", "8e", 0.2467, 0, 0], ["Fe", "8g", 0.2469, 0.8751, 0.25], ["Sn", "4c", 0, 0.2954, 0.25], ["Sn", "4c", 0, 0.46, 0.25], ["Sn", "4c", 0, 0.7896, 0.25], ["Sn", "4c", 0, 0.9581, 0.25], ["Sn", "8g", 0.164, 0.6247, 0.25]], "relaxed_in": "r²SCAN", "starting_structure": "a calculated one from the Materials Project"}, "ground_state": {"method": "r²SCAN", "program": "our DFT code", "energy_above_hull_meV_per_atom": 67, "magnetic_order_without_4f_moments": "antiferromagnetic", "kind_of_order_is_decided_in_this_method": false}, "notes_on_the_results": {"notes": ["At Sn1 the asymmetry is so near 1 that the quadrupole splitting and Vzz have no sign.", "At Sn1 the calculation gives a contact hyperfine field of zero.", "At Sn2 the calculation gives a contact hyperfine field of zero.", "At Sn3 the calculation gives a contact hyperfine field of zero.", "At Sn4 the calculation gives a contact hyperfine field of zero.", "At Sn5 the calculation gives a contact hyperfine field of size 54.1 T.", "By Löwdin's projections, Sn1's valence shell holds 1.44 s and 2.93 p electrons, of which the p orbital along the axis of Vzz holds 0.80 electrons, and the two across it 1.06 each on average; Sn2's valence shell holds 1.49 s and 2.85 p electrons, of which the p orbital along the axis of Vzz holds 1.18 electrons, and the two across it 0.84 each on average; Sn3's valence shell holds 1.39 s and 3.04 p electrons, of which the p orbital along the axis of Vzz holds 0.85 electrons, and the two across it 1.09 each on average. These counts move charge from anions to cations, so they compare only between sites with like neighbours, and to about 0.03 electron. In our tests such counts followed large changes of a gradient, but not always those of about 10%. In a few test crystals an s electron was worth about +3.6 mm/s of shift, and a p electron −0.4.", "The remaining notes are on the crystal's structure and ground state.", "The magnetic order is undecided, since the lowest states are too close to rank with confidence."]}, "run_times": {"this_property": ["Our DFT code, r²SCAN single point with electric field gradients, 2 runs (52 atoms, spin-polarised): 2.4 min (64 k-points) and 4.8 min (112 k-points) on 16 vCPUs (AMD EPYC).", "Our DFT code, r²SCAN single point (52 atoms, 96 k-points, spin-polarised): 6.3 min on 16 vCPUs (AMD EPYC).", "Together these used 3.6 vCPU-hours."]}}